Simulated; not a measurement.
{"formula": "CeNiPH2", "space_group": "P6_3/mmc", "property": "band gap", "method": {"name": "HSE06, without phonons or spin–orbit coupling", "program": "dft", "known_error": "In our tests HSE06 closed several narrow gaps, of up to 0.3 eV, and an optical one of 0.75 eV. A zero can also be false where the real crystal has a lower symmetry."}, "notes": ["The run keeps the crystal's symmetry, so it could miss a gap that needs orbitals or charges to order.", "The remaining notes are on the crystal's structure and ground state.", "r²SCAN leaves the 4f electron of trivalent Ce at the Fermi level, which can make an insulator a metal. A partly filled 4f shell has several states in r²SCAN, and a calculation can end in one that is up to 0.1 eV per atom above the lowest.", "r²SCAN can give a metal moments that are too large, or that the real one lacks, and can choose the wrong order."], "caution": "The crystal's structure or ground state is in some doubt; see the notes after the results.", "structure": {"cell": {"a": 4.013, "c": 8.407}, "sites": [["Ce", "2a", 0, 0, 0], ["Ni", "2c", "1/3", "2/3", 0.25], ["P", "2d", "1/3", "2/3", 0.75], ["H", "4f", "1/3", "2/3", 0.0638]], "relaxed_in": "r²SCAN", "starting_structure": "a calculated one, made by putting other elements into a structure from the Materials Project or the Crystallography Open Database and relaxing it with the learned potential PET-OMat"}, "values": {"band_gap_eV": 0.0, "sizes_of_the_largest_moments_within_atomic_spheres_μB": {"Ce": 0.93, "Ni": 0.24}}, "ground_state": {"method": "r²SCAN", "program": "dft", "energy_above_hull_meV_per_atom": 0, "band_gap_eV": 0.0, "magnetic_order": "antiferromagnetic"}, "notes_on_the_results": {"notes": ["The remaining notes are on the crystal's structure and ground state.", "In its magnetic order, a distortion shifts atoms by up to 0.03 Å, which is averaged out in the structure that is given."]}, "run_times": {"this_property": ["HSE06 single point with band energies, 2 runs (40 atoms, 32 k-points, bands at 12 k-points, spin-polarised): 39 min to 1.9 h each on 32 vCPUs (Intel Xeon).", "PBEsol+U single point, 2 runs (40 atoms, 6 k-points, spin-polarised): 39 s to 10 min each on 4 vCPUs (Intel Xeon).", "PBEsol+U search for the lowest filling of the orbitals (40 atoms, 6 k-points, spin-polarised, light settings): 6.4 min on 4 vCPUs (Intel Xeon).", "Together these used 82 vCPU-hours."]}}